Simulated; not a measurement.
{"series": "the O 1s line of O that is bonded to three Hf and one H at an interface, from that of the amorphous HfO₂ there, by the stack", "what_changes": "the stack, and the atom's own place and strain", "about": "These values are gathered from the members' own records, and the series may have further members that aren't given here. A pair of members is compared in the methods that have both. The methods disagree on it if two put it in opposite orders, each by more than any stated margin, and it's otherwise too close to tell if one is within that margin. Signs are counted likewise. A percentage is null where the mean size is within the margin. Agreement between methods doesn't show that they're right.", "quantities": [{"quantity": "its shift, in eV", "methods_and_checks": [{"for": ["O155 in a stack of amorphous HfO₂ on monolayer WS₂, 1.8 Å into the amorphous HfO₂ from interface 1", "O189 in a stack of amorphous HfO₂ on monolayer WS₂, 1.4 Å into the amorphous HfO₂ from interface 2"], "about": "XPS binding energies by ΔSCF in VASP 6.6.1, with plane waves to 420 eV and PAW potentials, in the screened hybrid HSE06, the meta-GGA r²SCAN and the GGA PBEsol, each self-consistent. A binding energy is the total energy with one core electron taken from one atom, less the ground state's, with the atoms held. The valence electrons relax about the hole. The hole is spherical and has no spin, and the other core electrons are frozen, so there are no multiplets, spin–orbit splittings, satellites or widths. The structures were relaxed beforehand in our DFT code's HSE06 with D3(BJ). The runs have the one k-point (¼, ¼, ¼). The electron leaves the cell, and the hole's periodic images are removed by this study's own solution of Komsa and Pasquarello's model, with the layers' calculated optical permittivities. That leaves a lone hole at its nearest interface, with the thick layer on each side going on for ever, and with any layer of under 8.5 Å between them as it is. No layer has free carriers. That model has 0.9 Å of vacuum on each side of the monolayer, which best fitted the calculated potential about holes in such stacks. Each binding energy is calculated as a difference from the same line in a gas, and put on an absolute scale by the measured O 1s at 539.9 eV in H₂O (as given in Huang, J. Chem. Theory Comput., 20, 7990, 2024). A shift uses no measured value. The valence edge of monolayer WS₂ is the lone sheet's, at the layer's middle in the clean stack, in each functional's own bands, and a crystal's includes spin–orbit coupling. Its distance from this cell's last filled level is our DFT code's, with r²SCAN's for PBEsol. A measurement from the Fermi level is higher by that level's height over the edge. Against measurements, this study's HSE06 values (r²SCAN's at metals) were off on average by 0.32 eV (28.4%) in 55 shifts of atoms at interfaces or defects (with the right sign in 50 of the 51 of 0.3 eV or more), 0.33 eV (12.1%) in 16 shifts between layers (with the right sign in 16 of the 16 of 0.3 eV or more) and 0.42 eV (42% of a typical shift of 1 eV) in 38 lines counted from another element's or from a metal's Fermi level. Our marks are 25% with nine right signs in ten for each of the first two groups, and 0.5 eV for the third. By those, the first misses. Without GeO₂'s values, whose miss led us to change Ge's PAW file, the first group was 0.29 eV (26.6%) off, and the first misses. 49 more measured values have no calculated one. A measured peak's assignment to a bonding is itself often inferred, and some were measured on another shell, as Ga's and Ge's 3d. Of the shifts in the first two groups, O's 12 were 0.50 eV (32.1%) off. As a test of the frozen core, HSE06's shifts between gas molecules were set against all-electron ΔSCF in PySCF: O 1s was, on average over 15 shifts, 0.02 eV (1%) off. Each value is one atom's, in one small model, and atoms of one bonding differ by a few tenths of an eV in a glass. The core is frozen but for the hole."}, {"for": ["O189 in a stack of amorphous HfO₂ on monolayer MoS₂, 1.3 Å into the amorphous HfO₂ from interface 2"], "about": "XPS binding energies by ΔSCF in VASP 6.6.1, with plane waves to 420 eV and PAW potentials, in the screened hybrid HSE06, the meta-GGA r²SCAN and the GGA PBEsol, each self-consistent. A binding energy is the total energy with one core electron taken from one atom, less the ground state's, with the atoms held. The valence electrons relax about the hole. The hole is spherical and has no spin, and the other core electrons are frozen, so there are no multiplets, spin–orbit splittings, satellites or widths. The structures were relaxed beforehand in our DFT code's HSE06 with D3(BJ). The runs have the one k-point (¼, ¼, ¼). The electron leaves the cell, and the hole's periodic images are removed by this study's own solution of Komsa and Pasquarello's model, with the layers' calculated optical permittivities. That leaves a lone hole at its nearest interface, with the thick layer on each side going on for ever, and with any layer of under 8.5 Å between them as it is. No layer has free carriers. That model has 0.9 Å of vacuum on each side of the monolayer, which best fitted the calculated potential about holes in such stacks. Each binding energy is calculated as a difference from the same line in a gas, and put on an absolute scale by the measured O 1s at 539.9 eV in H₂O (as given in Huang, J. Chem. Theory Comput., 20, 7990, 2024). A shift uses no measured value. The valence edge of monolayer MoS₂ is the lone sheet's, at the layer's middle in the clean stack, in each functional's own bands, and a crystal's includes spin–orbit coupling. Its distance from this cell's last filled level is our DFT code's, with r²SCAN's for PBEsol. A measurement from the Fermi level is higher by that level's height over the edge. Against measurements, this study's HSE06 values (r²SCAN's at metals) were off on average by 0.32 eV (28.4%) in 55 shifts of atoms at interfaces or defects (with the right sign in 50 of the 51 of 0.3 eV or more), 0.33 eV (12.1%) in 16 shifts between layers (with the right sign in 16 of the 16 of 0.3 eV or more) and 0.42 eV (42% of a typical shift of 1 eV) in 38 lines counted from another element's or from a metal's Fermi level. Our marks are 25% with nine right signs in ten for each of the first two groups, and 0.5 eV for the third. By those, the first misses. Without GeO₂'s values, whose miss led us to change Ge's PAW file, the first group was 0.29 eV (26.6%) off, and the first misses. 49 more measured values have no calculated one. A measured peak's assignment to a bonding is itself often inferred, and some were measured on another shell, as Ga's and Ge's 3d. Of the shifts in the first two groups, O's 12 were 0.50 eV (32.1%) off. As a test of the frozen core, HSE06's shifts between gas molecules were set against all-electron ΔSCF in PySCF: O 1s was, on average over 15 shifts, 0.02 eV (1%) off. Each value is one atom's, in one small model, and atoms of one bonding differ by a few tenths of an eV in a glass. The core is frozen but for the hole."}], "members": [{"member": "O155 in a stack of amorphous HfO₂ on monolayer WS₂, 1.8 Å into the amorphous HfO₂ from interface 1", "HSE06": 1.84, "r²SCAN": 1.84, "PBEsol": 1.63}, {"member": "O189 in a stack of amorphous HfO₂ on monolayer MoS₂, 1.3 Å into the amorphous HfO₂ from interface 2", "HSE06": 1.22, "r²SCAN": 1.21, "PBEsol": 1.07}, {"member": "O189 in a stack of amorphous HfO₂ on monolayer WS₂, 1.4 Å into the amorphous HfO₂ from interface 2", "HSE06": 1.23, "r²SCAN": 1.22, "PBEsol": 1.09}], "agreement": {"margin": 0.1, "all methods": {"on_each_member's_sign": {"agree": 3, "disagree": 0}, "on_each_pair's_order": {"agree": 2, "disagree": 0, "too_close_to_tell": 1}}, "r²SCAN against HSE06": {"on_each_member's_sign": {"agree": 3, "disagree": 0}, "on_each_pair's_order": {"agree": 2, "disagree": 0, "too_close_to_tell": 1}, "mean_difference": -0.00667, "mean_absolute_difference_as_percent_of_the_mean_size": 0.5, "mean_absolute_difference_in_changes_between_members_as_percent_of_their_mean_size": 1.6}, "PBEsol against HSE06": {"on_each_member's_sign": {"agree": 3, "disagree": 0}, "on_each_pair's_order": {"agree": 2, "disagree": 0, "too_close_to_tell": 1}, "mean_difference": -0.167, "mean_absolute_difference_as_percent_of_the_mean_size": 11.7, "mean_absolute_difference_in_changes_between_members_as_percent_of_their_mean_size": 11.3}}}]}